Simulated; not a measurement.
{"formula": "Hf2CuAl3", "space_group": "R-3m", "property": "relaxed structure and formation energy", "method": {"name": "r²SCAN", "program": "dft", "known_error": "On alloys and other crystals with few anions or none in our tests, it missed measured formation enthalpies by 0.05 eV per atom and volumes by 1.5% on average. Its competing phases and elements may have used one too. Put on one zero, their energies agreed within 0.13 meV per atom in nine of ten, but about one magnetic run in fifty ended in another state."}, "notes": ["A learned potential took the relaxation's first steps, and DFT finished it. No distortion of lower symmetry was looked for, except any that an order of spins or orbitals brings, so the crystal may be unstable against one.", "The values with spin–orbit coupling rest on a further run, with no atom moved and the spins started along c. All the others leave it out.", "The hull is built from a list of measured and predicted phases of these elements, in the same method. Most of those were relaxed by a learned potential and then loosely by DFT, which in a few left the potential's cell as it was.", "In our tests the cohesive energies of 22 transition metals missed by 0.4 eV per atom on average, and a compound carries its elements' errors in proportion.", "The states at the Fermi level are averaged over about 0.1 eV.", "The formation energy is relative to hcp Hf, fcc Cu and fcc Al.", "The relaxed crystal is itself among the listed phases, one from the Materials Project."], "caution": "Some of these results are doubtful; see the notes after them.", "values": {"formation_energy_eV_per_atom": -0.502, "energy_above_hull_meV_per_atom": 0, "cohesive_energy_eV_per_atom": 5.07, "band_gap_eV": 0.0, "states_at_fermi_level_per_eV_per_atom": 0.58, "unenhanced_sommerfeld_coefficient_mJ_per_K2_per_mol_of_atoms": 1.36, "density_g_per_cm3": 8.46, "volume_Å3_per_atom": 16.41, "magnetic_order": "ferromagnetic", "kind_of_order_is_decided_in_this_method": false, "net_moment_μB_per_formula_unit": 0.61, "formation_energy_with_spin_orbit_eV_per_atom": -0.503, "band_gap_with_spin_orbit_eV": 0.0, "dimensions_of_bonding": 3, "is_polar": false, "nearest_neighbours_Å": {"Cu–Al": 2.56, "Hf–Al": 3.0}, "neighbours": {"Hf": "9 Al (3 at 3.00 and 6 at 3.04 Å), 3 Cu at 3.07 Å and 4 Hf (1 at 3.10 and 3 at 3.20 Å)", "Cu": "6 Al at 2.56 Å and 6 Hf at 3.07 Å [icosahedron]", "Al": "2 Cu at 2.56 Å, 4 Al at 2.62 Å and 6 Hf (2 at 3.00 and 4 at 3.04 Å) [icosahedron]"}, "lowest_mixture_of_other_formulas": [{"formula": "HfAl2", "space_group": "P6_3/mmc", "share_of_atoms": 0.5, "formation_energy_eV_per_atom": -0.512, "structure_is_from": "the Materials Project"}, {"formula": "HfCuAl", "space_group": "P-62m", "share_of_atoms": 0.5, "formation_energy_eV_per_atom": -0.441, "structure_is_from": "Alexandria"}], "energy_above_that_mixture_meV_per_atom": -25}, "structure": {"cell": {"a": 5.243, "c": 12.404}, "sites": [["Hf", "6c", 0, 0, 0.3752], ["Cu", "3a", 0, 0, 0], ["Al", "9d", 0.5, 0, 0.5]], "relaxed_in": "r²SCAN", "before_relaxation": {"source": "a calculated one from the Materials Project", "space_group": "R-3m", "cell": {"a": 5.234, "c": 12.4}, "sites": [["Hf", "6c", 0, 0, 0.3751], ["Cu", "3a", 0, 0, 0], ["Al", "9d", 0.5, 0, 0.5]]}}, "notes_on_the_results": {"notes": ["Learned potentials relaxed some other structures of this formula and put them higher, and DFT didn't calculate them. The nearest is in space group Cm, and is estimated to lie about 60 meV per atom higher.", "The magnetic order is undecided, since the lowest states are too close to rank with confidence. DFT often gives a metal weak moments that the real one lacks, so this one's may not be real.", "Its states at the Fermi level have no value with spin–orbit coupling, since the ground state and the further runs with it and without it don't all have the same net moment, which may or may not be the coupling's doing."]}, "run_times": {"relaxation_and_ground_state": ["r²SCAN single point, 10 runs: from 7 s (6 atoms, 8×8×8 k-mesh, light settings) to 60 s (12 atoms, 256 k-points, spin-polarised, light settings) on 4 vCPUs (AMD EPYC), summing to 4.2 min.", "r²SCAN single point, 4 runs (12 atoms, 256 k-points, spin-polarised, light settings): 19 to 39 s each on 16 vCPUs (AMD EPYC), summing to 2.1 min.", "r²SCAN relaxation (6 atoms, 432 k-points, 7 steps): 17 s on 4 vCPUs (AMD EPYC).", "r²SCAN single point with band energies (6 atoms, 1,024 k-points, bands at 247 k-points, spin-polarised): 16 s on 16 vCPUs (AMD EPYC).", "r²SCAN single point with density of states (6 atoms, 6×6×6 k-mesh, 12×12×12 k-mesh for the density of states, spin-polarised): 15 s on 16 vCPUs (Intel Xeon).", "r²SCAN+SOC single point with density of states (6 atoms, 6×6×6 k-mesh, 12×12×12 k-mesh for the density of states): 58 s on 16 vCPUs (AMD EPYC).", "Together these used 75 vCPU-minutes."]}}